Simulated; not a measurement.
{"formula": "Ge3SeS2", "space_group": "P2_1/m", "property": "Bader charges", "method": {"name": "r²SCAN+rVV10, with Bader's analysis of the density", "program": "our DFT code", "known_error": "In our tests on over 100 crystals, our DFT code's and VASP's mean charges of an element differed by 0.01 e in the median, and by about 0.3 e at most, in perchlorates, where our DFT code's match a calculation with all the electrons."}, "notes": ["Sites are numbered by element in the order of the structure's list, and are given only where an element's atoms differ by 0.05 e or more.", "A Bader charge is not an oxidation state: in a salt it's usually smaller, and in an alloy it also counts how the atoms share the space.", "Our own script averages the atoms' charges, and gives any maximum of the density on a bond between two like atoms of a non-metal or metalloid to those atoms."], "caution": "The crystal's structure or ground state is in some doubt; see the notes after the results.", "values": {"mean_charges_e": {"Ge": 0.8, "Se": -0.68, "S": -0.87}, "charges_of_unlike_sites_e": {"Ge1": 0.82, "Ge2": 0.85, "Ge3": 0.75}, "mean_basin_volumes_Å3": {"Ge": 18.3, "Se": 26.6, "S": 24.3}}, "structure": {"cell": {"a": 5.785, "b": 3.664, "c": 12.435, "beta": 98.87}, "sites": [["Ge", "2e", 0.1215, 0.25, 0.1519], ["Ge", "2e", 0.255, 0.25, 0.4931], ["Ge", "2e", 0.3393, 0.25, 0.8312], ["Se", "2e", 0.5227, 0.25, 0.2841], ["S", "2e", 0.7333, 0.25, 0.9491], ["S", "2e", 0.9478, 0.25, 0.6117]], "relaxed_in": "r²SCAN+rVV10", "starting_structure": "a calculated one from the Alexandria database"}, "ground_state": {"method": "r²SCAN+rVV10", "program": "our DFT code", "energy_above_hull_meV_per_atom": 64, "magnetic_order": "none"}, "notes_on_the_results": {"notes": ["The remaining notes are on the crystal's structure and ground state.", "At its size, the gap in r²SCAN+rVV10 is typically 20 to 40% too narrow, by our tests, and can be under half the real one."]}, "run_times": {"this_property": ["Our DFT code, r²SCAN+rVV10 single point with Bader charges (12 atoms, 144 k-points): 10 s on 16 vCPUs (AMD EPYC)."]}}